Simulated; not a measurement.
{"formula": "Rb2UCl5F", "space_group": "Cm", "property": "band gap", "method": {"name": "HSE06, without phonons or spin–orbit coupling", "program": "dft", "known_error": "We have no test on such magnets, and in our tests on four magnetic dioxides of actinides HSE06 missed the measured gap by 0.3 eV on average."}, "notes": ["The least direct gap is taken within one spin.", "Spin–orbit coupling, which is left out, splits a partly filled f shell, and may change this gap markedly.", "Coordinates of k are in the reciprocal axes of the conventional cell.", "The remaining notes are on the crystal's structure and ground state.", "The ground state's moments on uranium are the spins alone, without the orbital moments that spin–orbit coupling brings. The real moments on uranium, and their order, may be quite different, or they may vanish.", "An order of f orbitals can distort a crystal far more here than it really does.", "r²SCAN+U can choose the wrong magnetic order, or give one to a crystal that really has none."], "caution": "The crystal's structure or ground state is in some doubt; see the notes after the results.", "values": {"band_gap_eV": 3.39, "gap_type": "indirect, but nearly direct", "valence_top_at": "zone-boundary point k = (1, 0, −0.5)", "conduction_bottom_at": "zone-boundary point k = (1, 0, 0)", "least_direct_gap_eV": 3.42, "least_direct_gap_at": "zone-boundary point k = (1, 0, −0.5)", "band_gap_with_spin_orbit_eV": null, "sizes_of_the_largest_moments_within_atomic_spheres_μB": {"U": 1.6}}, "structure": {"cell": {"a": 12.477, "b": 7.518, "c": 7.631, "beta": 127.58}, "sites": [["Rb", "2a", 0, 0, 0], ["Rb", "2a", 0.4946, 0, 0.5264], ["U", "2a", 0.2456, 0, 0.7817], ["Cl", "2a", 0.504, 0, 0.9674], ["Cl", "4b", 0.2096, 0.2453, 0.4994], ["Cl", "4b", 0.2888, 0.2488, 0.0659], ["F", "2a", 0.0446, 0, 0.6657]], "relaxed_in": "r²SCAN+U (U = 1 eV on uranium)", "starting_structure": "a calculated one from the Alexandria database"}, "ground_state": {"method": "r²SCAN+U", "program": "dft", "energy_above_hull_meV_per_atom": 26, "band_gap_eV": 2.02, "band_gap_with_spin_orbit_eV": 1.7, "magnetic_order": "ferromagnetic", "kind_of_order_is_decided_in_this_method": false}, "notes_on_the_results": {"notes": ["Both edges belong to the majority spin.", "HSE06 with spin–orbit coupling isn't set up here for magnets. The change that the coupling makes in r²SCAN+U would leave a gap of 3.08 eV, but what it does to this partly filled shell there needn't hold in HSE06.", "The remaining notes are on the crystal's structure and ground state.", "The crystal's relaxation moved far from the starting structure.", "The crystal's relaxation began in space group I4mm with 9 atoms in the primitive cell, and didn't keep that symmetry.", "The magnetic order is undecided, since the lowest states are too close to rank with confidence. The spins lie 7.3 Å or more apart and hardly couple, so they would be paramagnetic at all but the lowest temperatures."]}, "run_times": {"this_property": ["HSE06 single point with band energies, 2 runs (9 atoms, 3×3×3 k-mesh, bands at 6 k-points, spin-polarised): 2.2 to 7.5 min each on 16 vCPUs.", "PBEsol+U single point, 2 runs (9 atoms, 2×2×2 k-mesh, spin-polarised): 16 to 82 s each on 4 vCPUs (Intel Xeon).", "PBEsol+U search for the lowest filling of the orbitals (9 atoms, 2×2×2 k-mesh, spin-polarised, light settings): 4.6 min on 4 vCPUs (Intel Xeon).", "Together these used 3.0 vCPU-hours."]}}